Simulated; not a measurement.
{"formula": "HgBeS2", "space_group": "Pna2_1", "property": "self-trapping of a carrier as a small polaron", "of": {"carrier": "electron"}, "method": {"name": "r²SCAN supercell at one k-point, searched from several distortions in PBEsol, with the carrier's self-interaction avoided by taking its energy from an orbital of the distorted, neutral cell and its forces from a run with a twentieth of it, and corrected for the cell's size", "program": "VASP 6.6.1, with our DFT code for the permittivities, and pydefect 0.10.1 for the correction", "known_error": "In 34 cases in oxides and halides, of which only three were free holes, it agreed with measurement on whether a carrier traps itself."}, "notes": ["A starting distortion around a single atom was calculated for Hg, and for no other element.", "The values leave out spin–orbit coupling.", "The remaining notes are on the crystal's structure and ground state.", "The gap in r²SCAN is typically 20 to 30% too narrow, by our tests."], "structure": {"cell": {"a": 6.446, "b": 7.65, "c": 6.249}, "sites": [["Hg", "4a", 0.0867, 0.1249, 0], ["Be", "4a", 0.0701, 0.6254, 0.0065], ["S", "4a", 0.0507, 0.5936, 0.6683], ["S", "4a", 0.1122, 0.1553, 0.5956]], "relaxed_in": "r²SCAN", "starting_structure": "a calculated one from the Alexandria database"}, "values": {"trapping_energy_eV": 0.0}, "ground_state": {"method": "r²SCAN", "program": "our DFT code", "energy_above_hull_meV_per_atom": 44, "magnetic_order": "none"}, "notes_on_the_results": {"notes": ["The supercell has 64 atoms, and its images lie 11.8 Å apart. In that cell, at one mean-value k-point, away from Γ, VASP relaxed two starting distortions with PBEsol, and then with r²SCAN the lowest that stayed localised. In r²SCAN, at that k-point, the undistorted cell's lowest empty orbital is 60% on S and 36% on Hg, counting only what lies within spheres about the atoms, which would miss much of it if it is s-like. The electron's level is the energy of the lowest empty orbital of the distorted, neutral cell.", "A localised electron is only metastable, and costs 0.36 eV more than a free one at the conduction-band bottom. So the trapping energy is given as 0. Its level lies 0.29 eV below that edge, and the distortion costs 0.65 eV.", "41% of its orbital is on one Hg, with 44% in all on four S nearby. The Hg's 4 bonds to S, of 2.54 to 2.58 Å, lengthen by between 0.15 and 0.19 Å.", "These energies already include pydefect's correction for the cell's small size, mostly for the ions' polarisation beyond it. It lowers the electron's energy by 0.14 eV and deepens its level by 0.28 eV, but those parts depend on the supercell, and only the totals belong to the crystal. The correction uses a high-frequency permittivity of 6.1 to 6.8 by axis, and a static permittivity of 12.7 to 13.5 by axis."]}, "run_times": {"this_property": ["Our DFT code, r²SCAN single point (16 atoms, 36 k-points): 13 s on 4 vCPUs (AMD EPYC).", "Our DFT code, r²SCAN DFPT Γ-point phonons, permittivity and Born charges with their ground state (16 atoms, 54 k-points, further k-points of its own for the field's response): 54 s on 16 vCPUs (AMD EPYC).", "pydefect, finite-size charge corrections, 3 runs: 2 to 4 s each on 4 vCPUs (AMD EPYC), summing to 9 s."]}}